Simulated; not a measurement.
{"formula": "Co4Pt5", "space_group": "I4/mmm", "property": "relaxed structure and formation energy", "method": {"name": "r²SCAN", "program": "our DFT code", "known_error": "On magnetic metals in our tests, it missed measured formation enthalpies by 0.08 eV per atom and volumes by 2% on average. Its competing phases and elements may have used one too. Put on one zero, their energies agreed within 0.13 meV per atom in nine of ten, but about one magnetic run in fifty ended in another state."}, "notes": ["A learned potential took the relaxation's first steps, and DFT finished it. No distortion of lower symmetry was looked for, except any that an order of spins or orbitals brings, so the crystal may be unstable against one.", "The values with spin–orbit coupling rest on a further run, with no atom moved and the spins started along c. All the others leave it out. In our tests on six compounds, our DFT code and VASP differed by 0.01 eV per atom on average in the coupling's effect on the formation energy.", "The hull is built from a list of measured and predicted phases of these elements, in the same method. Most of those were relaxed by a learned potential and then loosely by DFT, which in a few left the potential's cell as it was.", "In our tests the cohesive energies of 22 transition metals missed by 0.4 eV per atom on average, and a compound carries its elements' errors in proportion.", "The states at the Fermi level are averaged over about 0.1 eV.", "A label such as Pt1 counts that element's sites, in the structure's order.", "The formation energy is relative to ferromagnetic fcc Co (lower in r²SCAN than its usual form) and fcc Pt.", "Our list of phases has no other structure of this formula, so none was compared.", "r²SCAN puts the magnetic metals Cr, Fe and Co too low in energy beside many of their compounds, so one that has been made can seem unstable, most of all where that element is among its competing phases. In our tests, the formation energies of CoSb, Co₂P, Zr₂Co, HfCo₂, FeGe, FeSi and Cr₃Si lay about 0.1 to 0.2 eV per atom above measured ones, but those of Pt's alloys with Cr or Fe (CrPt₃, FePt, FePt₃ and Fe₃Pt) lay about as far below.", "r²SCAN can give a metal moments that are too large, or that the real one lacks, and can choose the wrong order."], "structure": {"cell": {"a": 8.137, "c": 3.7}, "sites": [["Co", "8h", 0.3247, 0.3247, 0], ["Pt", "2a", 0, 0, 0], ["Pt", "8i", 0.3235, 0, 0]], "relaxed_in": "r²SCAN", "before_relaxation": {"source": "a calculated one from the Alexandria database", "space_group": "I4/mmm", "cell": {"a": 8.191, "c": 3.708}, "sites": [["Co", "8h", 0.3271, 0.3271, 0], ["Pt", "2a", 0, 0, 0], ["Pt", "8i", 0.3237, 0, 0]]}}, "values": {"formation_energy_eV_per_atom": -0.105, "energy_above_hull_meV_per_atom": 38, "cohesive_energy_eV_per_atom": 5.36, "band_gap_eV": 0.0, "states_at_fermi_level_per_eV_per_atom": 0.6, "unenhanced_sommerfeld_coefficient_mJ_per_K2_per_mol_of_atoms": 1.41, "density_g_per_cm3": 16.42, "volume_Å3_per_atom": 13.61, "magnetic_order": "ferromagnetic", "kind_of_order_is_decided_in_this_method": true, "net_moment_μB_per_formula_unit": 10.04, "formation_energy_with_spin_orbit_eV_per_atom": -0.093, "band_gap_with_spin_orbit_eV": 0.0, "states_at_fermi_level_with_spin_orbit_per_eV_per_atom": 0.65, "dimensions_of_bonding": 3, "is_polar": false, "nearest_neighbours_Å": {"Co–Co": 2.53, "Co–Pt": 2.63, "Pt–Pt": 2.63}, "neighbours": {"Co": "4 Co (2 at 2.53 and 2 at 2.85 Å) and 8 Pt (4 at 2.63, 2 at 2.64 and 2 at 2.74 Å) [cuboctahedron]", "Pt1": "4 Pt at 2.63 Å and 8 Co at 2.74 Å [cuboctahedron]", "Pt2": "6 Co (4 at 2.63 and 2 at 2.64 Å) and 6 Pt (1 at 2.63, 4 at 2.75 and 1 at 2.87 Å) [cuboctahedron]"}, "lowest_mixture_of_other_formulas": [{"formula": "CoPt2", "space_group": "I4/mmm", "share_of_atoms": 0.733, "formation_energy_eV_per_atom": -0.152, "structure_is_from": "Alexandria"}, {"formula": "Co3Pt", "space_group": "P6_3/mmc", "share_of_atoms": 0.267, "formation_energy_eV_per_atom": -0.117, "structure_is_from": "the Materials Project"}], "energy_above_that_mixture_meV_per_atom": 38}, "notes_on_the_results": {"notes": ["The relaxed crystal is itself among the listed phases, one from Alexandria."]}, "run_times": {"relaxation_and_ground_state": ["The learned potential PET-OMat, first guess at the structure, which DFT may not use (9 atoms): 6 s on 4 vCPUs (Intel Xeon).", "Our DFT code, r²SCAN single point, 9 runs: from 9 s (9 atoms, 81 k-points, spin-polarised) to 39 s (9 atoms, 320 k-points, spin-polarised, light settings) on 4 vCPUs (AMD EPYC), summing to 3.6 min.", "Our DFT code, r²SCAN single point, 9 runs (spin-polarised): from 16 s (9 atoms, 1,029 k-points) to 3.1 min (36 atoms, 180 k-points) on 16 vCPUs (AMD EPYC), summing to 9.0 min.", "Our DFT code, r²SCAN relaxation, 5 runs (spin-polarised): from 16 s (9 atoms, 320 k-points, 8 steps) to 2.8 min (36 atoms, 90 k-points, 8 steps) on 16 vCPUs (AMD EPYC), summing to 5.3 min.", "Our DFT code, r²SCAN single point (9 atoms, 320 k-points, spin-polarised, light settings): 41 s on 4 vCPUs (AMD EPYC).", "Our DFT code, r²SCAN single point with band energies (9 atoms, 1,029 k-points, bands at 229 k-points, spin-polarised): 32 s on 16 vCPUs (AMD EPYC).", "Our DFT code, r²SCAN single point with density of states (9 atoms, 192 k-points, 1,536-point k-mesh for the density of states, spin-polarised): 16 s on 16 vCPUs (AMD EPYC).", "Our DFT code, r²SCAN+SOC single point with density of states (9 atoms, 192 k-points, 1,536-point k-mesh for the density of states): 2.0 min on 16 vCPUs (AMD EPYC).", "Together these used 4.9 vCPU-hours."]}}